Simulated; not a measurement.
{"formula": "CsRb2Br3", "space_group": "P-3m1", "property": "band gap", "method": {"name": "HSE06, without phonons or spin–orbit coupling, but for the values that name the coupling", "program": "dft"}, "notes": ["The change that spin–orbit coupling makes to the gap is from HSE06 made self-consistent with it."], "values": {"band_gap_eV": 5.52, "gap_type": "direct", "valence_top_at": "Γ", "conduction_bottom_at": "Γ", "least_direct_gap_eV": 5.52, "band_gap_with_spin_orbit_eV": 5.35, "least_direct_gap_with_spin_orbit_eV": 5.35}, "structure": {"cell": {"a": 4.917, "c": 12.129}, "sites": [["Cs", "1a", 0, 0, 0], ["Rb", "2d", "1/3", "2/3", 0.3403], ["Br", "1b", 0, 0, 0.5], ["Br", "2d", "1/3", "2/3", 0.8191]], "relaxed_in": "r²SCAN+rVV10", "starting_structure": "a calculated one from the Open Quantum Materials Database"}, "ground_state": {"method": "r²SCAN+rVV10", "program": "dft", "energy_above_hull_meV_per_atom": 19, "band_gap_eV": 4.84, "magnetic_order": "none"}, "notes_on_the_results": {"on_the_method": {"known_error": "In our tests on ten ionic halides to which it gave 4 to 6 eV, HSE06 was 1.1 to 2.6 eV narrower than the measured band gap."}}, "run_times": {"this_property": ["HSE06 single point with band energies (6 atoms, 36 k-points, bands at 3 k-points): 14 s on 16 vCPUs (AMD EPYC).", "r²SCAN+SOC single point with band energies (6 atoms, 36 k-points, with a search for the band edges over many further k-points): 6 s on 16 vCPUs (AMD EPYC).", "HSE06+SOC single point (6 atoms, 36 k-points): 31 s on 16 vCPUs (AMD EPYC).", "r²SCAN single point, 2 runs (6 atoms): 6 s (50 k-points) and 6 s (144 k-points) on 4 vCPUs (AMD EPYC).", "r²SCAN single point with band energies, 2 runs (6 atoms, 50 k-points): 4 s (bands at 3 k-points) and 11 s (bands at 51 k-points) on 4 vCPUs (AMD EPYC).", "Together these used 15 vCPU-minutes."]}}